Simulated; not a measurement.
{"formula": "PtRu2O6", "space_group": "P-3m1", "property": "magnetic ground state among collinear orders", "method": {"name": "r²SCAN", "program": "dft", "known_error": "On insulators without a U in our tests, it told rightly whether a magnet has a net moment or is an antiferromagnet in 124 of 135, missed measured ordered moments by 0.4 μB on average, and gave an order to 9 of 22 that really have none. Its competing phases and elements may have used any of our builds. Put on one zero, their energies agreed within 0.13 meV per atom in nine of ten, but about one magnetic run in fifty ended in another state."}, "notes": ["The moments are spins alone, and a site's is that within a sphere whose radius is about 0.4 of its atom's shortest bond. That holds only a third to three quarters of a 4d or 5d ion's spin.", "The values with spin–orbit coupling rest on a further run, with no atom moved and the spins started along c. All the others leave it out.", "The magnetic orders were compared without spin–orbit coupling, which is strong on Ru, and can change which is lowest."], "caution": "Some of these results are doubtful; see the notes after them.", "values": {"magnetic_order": "antiferromagnetic", "kind_of_order_is_decided_in_this_method": true, "net_moment_μB_per_formula_unit": 0.0, "site_moments_μB": {"Ru": [0.49, -0.49]}, "with_spin_orbit": {"sizes_of_spin_moments_μB": {"Ru": 0.48}}, "without_it_on_the_same_k_points": {"sizes_of_spin_moments_μB": {"Ru": 0.49}}, "list_of_orders": [{"order": "the ground state's order (spins opposed in all of the Ru–Ru pairs at 2.48 Å, all at 3.09 Å and all at 4.59 Å)", "energy_meV_per_magnetic_atom": -22}, {"order": "spins opposed in all of the Ru–Ru pairs at 2.48 Å, 1/3 at 3.09 Å and none at 4.59 Å", "energy_meV_per_magnetic_atom": -22}, {"order": "spins opposed in all of the Ru–Ru pairs at 2.48 Å, all at 3.09 Å and none at 4.59 Å", "energy_meV_per_magnetic_atom": -22}, {"order": "parallel spins", "energy_meV_per_magnetic_atom": 0}]}, "structure": {"cell": {"a": 8.672, "c": 4.571}, "sites": [["Pt", "1a", 0, 0, 0], ["Pt", "2d", "1/3", "2/3", 0.4764], ["Ru", "6g", 0.3562, 0, 0], ["O", "6i", 0.1187, 0.8813, 0.7949], ["O", "6i", 0.2228, 0.7772, 0.234], ["O", "6i", 0.445, 0.555, 0.727]], "relaxed_in": "r²SCAN", "starting_structure": "a calculated one from the Alexandria database"}, "ground_state": {"method": "r²SCAN", "program": "dft", "energy_above_hull_meV_per_atom": 95}, "notes_on_the_results": {"notes": ["By their coarse meshes of k-points, the list's energies can be several meV off.", "Spins are opposed in all of the Ru–Ru pairs at 2.49 Å and in all at 3.09 Å.", "This is the lowest state found from 14 collinear starts. The list's distances and energies, per Ru, are from rougher runs with fewer k-points, on the structure relaxed from parallel spins. With the two compared states relaxed and with the full k-points, this state lies 37 meV per Ru below parallel spins. The list leaves out further states, from +12.1 up.", "The ground state's band edges weren't searched for again with spin–orbit coupling, so its gap with that may be too wide.", "Without a U, the gap in r²SCAN of a compound with moments on an open d shell can be several times too narrow."]}}